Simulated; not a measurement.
{"material": "Pnma SrZrO₃(010) on Im-3m Fe(100)", "what": "A dielectric film's permittivity, and the inverse capacitance of its ideal interface, calculated in r²SCAN+rVV10", "check_against_measurements": "The interface capacitance from this method failed its check against measurements, so it is only an ideal, abrupt interface's and shouldn't be taken for a real device's. On six measured capacitors it did worse than guessing, being about 60 m²/F too low for two of amorphous Al₂O₃, for which sapphire stood in, and from 7 too low to 9 too high for the others. The permittivities were far better than guessing, but also missed the bars that were set beforehand: the static one through a few crystals with soft modes, and the electronic one narrowly.", "cell": {"method": "Both lattices are from r²SCAN+rVV10 in VASP, and the electrode is strained to fit the film. This is the pair's smallest fit, whose faces needn't be those that would grow. The learned potential PET-MAD, with D3's dispersion, relaxed 32 placings and chose the endings and how the two lie. The potential has no spin, so it held the electrode rigid, with stand-ins for any Fe or Co. r²SCAN+rVV10 in our DFT code then relaxed the stack to 0.01 eV/Å, within any symmetry that it nearly had, and with the electrode's last 3 Å held where that potential left it. In DFT the electrode started as a ferromagnet. It wasn't searched for unstable modes, and nothing tests whether the two would react.", "film": {"bulk_lattice_lengths_A": [5.826, 8.203, 5.782], "atoms": 70, "thickness_between_outer_atoms_A": 26.7, "plane_at_the_interface_before_relaxing": "2 Zr and 2 O"}, "electrode": {"bulk_lattice_lengths_A": [2.855, 2.855, 2.855], "atoms": 28, "thickness_between_outer_atoms_A": 8.4, "plane_at_the_interface_before_relaxing": "4 Fe", "strain_in_the_plane": "+2.0% and +1.3%"}, "shortest_distance_across": "1.94 Å, from the electrode's Fe to the film's O"}, "definitions": "The permittivity is along the film's normal. For a film of thickness t, 1/C per area is t/(ε ε₀) plus this one interface's inverse capacitance, and a capacitor's other interface adds its own. t counts from where the film would begin if all its atoms had the density of its middle, and each Å by which that plane is moved into the film adds 11.29/ε m²/F. A negative value only means that the film acts thinner than t. The added oxide thickness is the same quantity in Å of SiO₂. The electrode's imperfect screening is included. A small part of that, the Fermi level's rise within its bands, was worked out from its levels outside the program. Here t counts from 0.71 Å above the electrode's highest atom. Our DFT code's own output counts t from the input's dielectric_boundary, midway between the two sides, and lacks that small part, so it prints another value.", "with_relaxed_ions": {"method": "r²SCAN+rVV10, on 5×5 k-points with 0.15 eV of Gaussian smearing. A charged sheet over the film draws in 3×10¹² electrons per cm², and the values come from a straight line through the potential's change in the film. The ions relax in its field, at 0 K, with the film free along its normal and in shear but clamped in its plane. Constant forces cancel those that the first relaxation left.", "program": "Our DFT code (PAW, 500 eV)", "known_error": "The permittivity was a median of 4% from measurements at room temperature, on 39 crystals, but four of the five measured above 30 came out 18 to 110% too high. The inverse capacitance failed its check, and in trials on about 40 stacks a thicker film, a tighter relaxation or an electrode's finer k-mesh moved it by up to 0.8 m²/F, but for one that then fell into another structure.", "warnings": ["Some of these results are doubtful; see the notes after them."], "moment_of_the_cell_bohr_magnetons": 77.2, "errors_from_the_lines_bend_and_any_leak_alone": {"permittivity": 0.2, "inverse_capacitance_m2_per_F": 0.02}, "static_permittivity": 34.4, "inverse_interface_capacitance_m2_per_F": -1.1, "added_oxide_thickness_A": -0.4, "notes_on_the_results": {"warnings": ["So high a permittivity rests on a soft mode, and is very sensitive to the lattice and the temperature."]}}, "with_frozen_ions": {"method": "r²SCAN+rVV10, on 5×5 k-points with 0.15 eV of Gaussian smearing. A charged sheet over the film draws in 3×10¹² electrons per cm², and the values come from a straight line through the potential's change in the film. The ions are frozen.", "program": "Our DFT code (PAW, 500 eV)", "known_error": "The permittivity was 5% too high on average, against 36 measured crystals. This inverse capacitance wasn't compared with measurements. A k-mesh twice as fine moved it by up to 0.3 m²/F on ten electrodes. VASP repeated it within 0.5 on five of the six stacks that had a value in both codes.", "moment_of_the_cell_bohr_magnetons": 77.2, "errors_from_the_lines_bend_and_any_leak_alone": {"permittivity": 0.009, "inverse_capacitance_m2_per_F": 0.08}, "electronic_permittivity": 4.25, "inverse_interface_capacitance_m2_per_F": -3.0, "added_oxide_thickness_A": -1.0}, "bulk_crystal": {"method": "The dielectric response of the film's bulk crystal in r²SCAN+rVV10, along the film's normal, at 0 K and in a fixed cell", "program": "our DFT code", "known_error": "Against measurements, the electronic value was 5% too high on average (41 crystals). The static one was a median of 5% off (43), but up to 60% too high where a mode is soft, and over three times too high in rutile.", "pressure_at_this_lattice_GPa": -0.5, "static_permittivity": 36.0, "electronic_permittivity": 4.25}, "structure": {"about": "As relaxed above. The first 70 atoms are the film's.", "cell_in_the_plane_A": [[5.782, 0.0], [0.0, 5.826]], "symbols": "Sr Sr O O O O Zr Zr O O Sr Sr O O O O Zr Zr O O Sr Sr O O O O Zr Zr O O Sr Sr O O O O Zr Zr O O Sr Sr O O O O Zr Zr O O Sr Sr O O O O Zr Zr O O Sr Sr O O O O Zr Zr O O Fe Fe Fe Fe Fe Fe Fe Fe Fe Fe Fe Fe Fe Fe Fe Fe Fe Fe Fe Fe Fe Fe Fe Fe Fe Fe Fe Fe", "positions_A": "3.01 0.24 42.82; 5.67 3.15 42.82; 3.26 2.74 42.97; 5.41 5.66 42.97; 1.15 1.75 41.22; 1.74 4.66 41.22; 0.02 0.02 40.97; 2.88 2.93 40.97; 4.62 4.09 40.68; 4.06 1.17 40.68; 2.91 5.64 38.86; 5.76 2.73 38.86; 2.48 3.02 38.89; 0.41 0.10 38.89; 4.12 1.24 37.15; 4.55 4.15 37.15; 2.89 2.91 36.84; 0.00 -0.01 36.84; 1.66 4.58 36.52; 1.23 1.67 36.52; 2.85 0.18 34.79; 0.04 3.09 34.79; 3.32 2.80 34.79; 5.35 5.71 34.79; 1.24 1.66 33.07; 1.65 4.57 33.07; 0.00 0.00 32.74; 2.89 2.91 32.74; 4.55 4.16 32.42; 4.13 1.24 32.42; 2.93 5.64 30.70; 5.74 2.73 30.70; 2.45 3.02 30.70; 0.44 0.10 30.70; 4.13 1.24 28.98; 4.54 4.16 28.98; 2.89 2.91 28.65; 0.00 0.00 28.65; 1.65 4.57 28.32; 1.24 1.66 28.32; 2.85 0.17 26.60; 0.04 3.09 26.60; 3.33 2.80 26.61; 5.34 5.71 26.61; 1.24 1.66 24.89; 1.65 4.57 24.89; 0.00 -0.01 24.56; 2.89 2.91 24.56; 4.54 4.16 24.23; 4.13 1.24 24.23; 2.93 5.64 22.50; 5.74 2.72 22.50; 2.46 3.02 22.51; 0.44 0.11 22.51; 4.11 1.22 20.76; 4.56 4.14 20.76; 2.88 2.90 20.47; 0.01 5.81 20.47; 1.69 4.61 20.15; 1.20 1.70 20.15; 2.89 0.13 18.37; 5.78 3.04 18.37; 3.25 2.83 18.43; 5.42 5.74 18.43; 1.36 1.55 16.58; 1.53 4.46 16.58; -0.01 0.02 16.38; 2.90 2.93 16.38; 4.46 4.25 16.25; 4.21 1.33 16.25; 4.34 1.46 6.00; 5.78 0.01 7.40; 4.34 1.46 8.80; 5.78 0.01 10.20; 4.33 1.46 11.62; 5.82 0.01 13.06; 4.32 1.44 14.32; 1.45 1.46 6.00; 2.89 0.01 7.40; 1.45 1.46 8.80; 2.89 0.01 10.20; 1.44 1.46 11.60; 2.88 0.01 12.97; 1.42 1.49 14.43; 4.34 4.38 6.00; 5.78 2.92 7.40; 4.34 4.38 8.80; 5.78 2.92 10.20; 4.34 4.37 11.62; 5.79 2.92 12.97; 4.35 4.36 14.32; 1.45 4.38 6.00; 2.89 2.92 7.40; 1.45 4.38 8.80; 2.89 2.92 10.20; 1.45 4.38 11.60; 2.86 2.92 13.06; 1.47 4.40 14.43"}, "run_times": ["structure search with the learned potential PET-MAD and D3 (98 atoms): 201 s on 16 vCPUs (AMD EPYC).", "r²SCAN+rVV10 relaxation of the stack in our DFT code (98 atoms): 542 s on 16 vCPUs (AMD EPYC).", "r²SCAN+rVV10 gating of the stack with frozen ions in our DFT code (98 atoms): 724 s on 32 vCPUs (AMD EPYC).", "r²SCAN+rVV10 gating of the stack with relaxed ions in our DFT code (98 atoms): 1,335 s on 60 vCPUs (AMD EPYC).", "r²SCAN+rVV10 dielectric response of the bulk crystal in our DFT code (20 atoms): 129 s on 16 vCPUs (AMD EPYC)."]}